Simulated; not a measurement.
{"formula": "MoNi4", "space_group": "I4/m", "property": "Bader charges", "method": {"name": "r²SCAN, with Bader's analysis of the density", "program": "our DFT code", "known_error": "In our tests on over 100 crystals, our DFT code's and VASP's mean charges of an element differed by 0.01 e in the median, and by about 0.3 e at most, in perchlorates, where our DFT code's match a calculation with all the electrons."}, "notes": ["A Bader charge is not an oxidation state: in a salt it's usually smaller, and in an alloy it also counts how the atoms share the space.", "Our own script averages the atoms' charges, and gives any maximum of the density on a bond between two like atoms of a non-metal or metalloid to those atoms.", "Electrons between the atoms, as in an electride, count as an atom's unless the density has a maximum there."], "values": {"mean_charges_e": {"Mo": 0.78, "Ni": -0.2}, "mean_basin_volumes_Å3": {"Mo": 12.8, "Ni": 11.0}}, "structure": {"cell": {"a": 5.673, "c": 3.52}, "sites": [["Mo", "2a", 0, 0, 0], ["Ni", "8h", 0.1988, 0.4008, 0]], "relaxed_in": "r²SCAN", "starting_structure": "a measured one from the Crystallography Open Database"}, "ground_state": {"method": "r²SCAN", "program": "our DFT code", "energy_above_hull_meV_per_atom": 6, "magnetic_order": "none"}, "run_times": {"this_property": ["Our DFT code, r²SCAN single point with Bader charges (5 atoms, 1,440 k-points): 19 s on 4 vCPUs (AMD EPYC)."]}}